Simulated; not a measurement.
{"formula": "C32H22O2", "space_group": "P-1", "property": "electric field gradients and quadrupole couplings", "method": {"name": "r²SCAN+rVV10", "program": "dft", "known_error": "In our tests on 74 crystals, 83 quadrupole couplings of various elements lay typically 10% from the measured ones, and within 25% four times in five, though small ones can be far off."}, "notes": ["The gradients are for atoms at rest. Vzz is the tensor's principal value of largest size. A coupling is the size of eQVzz/h, for the isotope's tabulated quadrupole moment Q (Stone, IAEA, INDC(NDS)-0833, 2021). A site's number counts its element's sites in the structure's order.", "Our tests had no ²H. Where water or a CH₃, NH₃ or NH₄ group turns, a measured coupling is an average, and can be far smaller."], "caution": "The crystal's structure or ground state is in some doubt; see the notes after the results.", "values": {"sites": {"C1": {"Vzz_1e21_V_per_m2": 2.55, "asymmetry": 0.09}, "C2": {"Vzz_1e21_V_per_m2": 2.61, "asymmetry": 0.36}, "C3": {"Vzz_1e21_V_per_m2": 2.36, "asymmetry": 0.29}, "C4": {"Vzz_1e21_V_per_m2": 2.66, "asymmetry": 0.13}, "C5": {"Vzz_1e21_V_per_m2": 2.82, "asymmetry": 0.33}, "C6": {"Vzz_1e21_V_per_m2": 2.8, "asymmetry": 0.14}, "C7": {"Vzz_1e21_V_per_m2": 2.85, "asymmetry": 0.48}, "C8": {"Vzz_1e21_V_per_m2": 3.12, "asymmetry": 0.21}, "C9": {"Vzz_1e21_V_per_m2": 2.51, "asymmetry": 0.53}, "C10": {"Vzz_1e21_V_per_m2": 3.13, "asymmetry": 0.3}, "C11": {"Vzz_1e21_V_per_m2": 3.51, "asymmetry": 0.1}, "C12": {"Vzz_1e21_V_per_m2": 2.8, "asymmetry": 0.27}, "C13": {"Vzz_1e21_V_per_m2": 3.16, "asymmetry": 0.11}, "C14": {"Vzz_1e21_V_per_m2": 2.94, "asymmetry": 0.19}, "C15": {"Vzz_1e21_V_per_m2": 5.05, "asymmetry": 0.14}, "C16": {"Vzz_1e21_V_per_m2": 2.54, "asymmetry": 0.3}, "H1": {"Vzz_1e21_V_per_m2": 2.95, "asymmetry": 0.08, "isotope": "2H", "quadrupole_coupling_size_MHz": 0.204, "highest_NQR_line_MHz": 0.157}, "H2": {"Vzz_1e21_V_per_m2": 2.85, "asymmetry": 0.06, "isotope": "2H", "quadrupole_coupling_size_MHz": 0.197, "highest_NQR_line_MHz": 0.151}, "H3": {"Vzz_1e21_V_per_m2": 2.72, "asymmetry": 0.07, "isotope": "2H", "quadrupole_coupling_size_MHz": 0.188, "highest_NQR_line_MHz": 0.144}, "H4": {"Vzz_1e21_V_per_m2": 2.91, "asymmetry": 0.06, "isotope": "2H", "quadrupole_coupling_size_MHz": 0.201, "highest_NQR_line_MHz": 0.154}, "H5": {"Vzz_1e21_V_per_m2": 2.73, "asymmetry": 0.05, "isotope": "2H", "quadrupole_coupling_size_MHz": 0.189, "highest_NQR_line_MHz": 0.144}, "H6": {"Vzz_1e21_V_per_m2": 2.9, "asymmetry": 0.08, "isotope": "2H", "quadrupole_coupling_size_MHz": 0.2, "highest_NQR_line_MHz": 0.154}, "H7": {"Vzz_1e21_V_per_m2": 2.88, "asymmetry": 0.06, "isotope": "2H", "quadrupole_coupling_size_MHz": 0.199, "highest_NQR_line_MHz": 0.152}, "H8": {"Vzz_1e21_V_per_m2": 2.84, "asymmetry": 0.06, "isotope": "2H", "quadrupole_coupling_size_MHz": 0.196, "highest_NQR_line_MHz": 0.15}, "H9": {"Vzz_1e21_V_per_m2": 2.42, "asymmetry": 0.05, "isotope": "2H", "quadrupole_coupling_size_MHz": 0.168, "highest_NQR_line_MHz": 0.128}, "H10": {"Vzz_1e21_V_per_m2": 2.92, "asymmetry": 0.07, "isotope": "2H", "quadrupole_coupling_size_MHz": 0.202, "highest_NQR_line_MHz": 0.155}, "H11": {"Vzz_1e21_V_per_m2": 2.83, "asymmetry": 0.07, "isotope": "2H", "quadrupole_coupling_size_MHz": 0.196, "highest_NQR_line_MHz": 0.15}, "O": {"Vzz_1e21_V_per_m2": -17.8, "asymmetry": 0.36, "Vzz_axis": "at 90° to its shortest bond (to C)", "isotope": "17O", "quadrupole_coupling_size_MHz": 11.0, "highest_NQR_line_MHz": 3.23}}}, "structure": {"cell": {"a": 3.858, "b": 9.51, "c": 14.077, "alpha": 79.31, "beta": 87.06, "gamma": 86.11}, "sites": [["C", "2i", 0.0087, 0.1508, 0.485], ["C", "2i", 0.0331, 0.3022, 0.4683], ["C", "2i", 0.1523, 0.9216, 0.4288], ["C", "2i", 0.1645, 0.0726, 0.4137], ["C", "2i", 0.1985, 0.3733, 0.3871], ["C", "2i", 0.227, 0.4201, 0.8509], ["C", "2i", 0.2705, 0.867, 0.2628], ["C", "2i", 0.2965, 0.3715, 0.9476], ["C", "2i", 0.3092, 0.8373, 0.359], ["C", "2i", 0.3466, 0.1505, 0.3324], ["C", "2i", 0.3568, 0.831, 0.0949], ["C", "2i", 0.361, 0.296, 0.3191], ["C", "2i", 0.3629, 0.3427, 0.7819], ["C", "2i", 0.4258, 0.7841, 0.1926], ["C", "2i", 0.4227, 0.7969, 0.9226], ["C", "2i", 0.4953, 0.7538, 0.0253], ["H", "2i", 0.0806, 0.638, 0.4784], ["H", "2i", 0.0612, 0.5164, 0.829], ["H", "2i", 0.1037, 0.9592, 0.2322], ["H", "2i", 0.2137, 0.4888, 0.3758], ["H", "2i", 0.1908, 0.9272, 0.073], ["H", "2i", 0.1947, 0.4294, 1.0035], ["H", "2i", 0.3012, 0.3808, 0.7069], ["H", "2i", 0.4863, 0.0927, 0.2817], ["H", "2i", 0.4213, 0.266, 0.1252], ["H", "2i", 0.5095, 0.3521, 0.258], ["H", "2i", 0.4653, 0.7419, 0.39], ["O", "2i", 0.2109, 0.891, 0.8887]], "relaxed_in": "r²SCAN+rVV10", "starting_structure": "a measured one from the Crystallography Open Database"}, "ground_state": {"method": "r²SCAN+rVV10", "program": "dft", "energy_above_hull_meV_per_atom": 201, "magnetic_order": "none"}, "notes_on_the_results": {"notes": ["By Löwdin's projections, O's p orbital along the axis of Vzz holds 1.85 electrons, and the two across it 1.43 each on average. These counts move charge from anions to cations, so they compare only between sites with like neighbours, and to about 0.03 electron. In our tests such counts followed large changes of a gradient, but not always those of about 10%.", "The remaining notes are on the crystal's structure and ground state.", "Its volume ends 6% smaller than in the measured structure from which it began. The calculation leaves out thermal and zero-point expansion.", "In our tests on crystals of molecules, so narrow a gap in r²SCAN+rVV10 was typically 25 to 40% narrower than HSE06's, which may itself be too narrow."]}, "run_times": {"this_property": ["r²SCAN+rVV10 single point with electric field gradients (56 atoms, 80 k-points): 35 s on 16 vCPUs (Intel Xeon).", "r²SCAN+rVV10 single point (56 atoms, 80 k-points): 49 s on 16 vCPUs (Intel Xeon).", "Together these used 22 vCPU-minutes."]}}